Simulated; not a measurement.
{"formula": "YCo3O6", "space_group": "C2/m", "property": "point defect", "of": {"defect": "F on O's site", "site": ["O", "8j", 0.2319, 0.3345, 0.6928]}, "method": {"name": "HSE06 supercell at one k-point, with the atoms held where r²SCAN left them after a search in PBEsol, and corrected for its size", "program": "VASP 6.6.1, with our DFT code for the band gap and the permittivities, and pydefect 0.10.1 for the correction"}, "notes": ["The study in r²SCAN has these doubts. A charge more negative than −1 would be unusual for this defect, and isn't counted. Its last electrons may be trapped on the host's atoms beside it. Whether a charge more negative than −1 is stable isn't known, since that turns on an energy that this method can't give. The hybrid ran only on its structures, so a level beside a charge of −2 isn't settled here either.", "Only the nearest neighbours are listed, so longer bonds may be left out. The host's Co may turn high-spin beside a defect, which wasn't sought, so lower states may have been missed.", "HSE06 may make the gap of a non-magnetic compound of Co far too wide, as it does pyrite's by over 1 eV, so levels may lie nearer one edge or both than is given.", "The remaining notes are on the crystal's structure and ground state.", "The gap in r²SCAN is typically 20 to 30% too narrow, by our tests."], "caution": "Some of these results are doubtful; see the notes after them.", "structure": {"cell": {"a": 4.881, "b": 8.448, "c": 5.452, "beta": 107.28}, "sites": [["Y", "2a", 0, 0, 0], ["Co", "2d", 0, 0.5, 0.5], ["Co", "4h", 0, 0.1682, 0.5], ["O", "4i", 0.2277, 0, 0.6907], ["O", "8j", 0.2319, 0.3345, 0.6928]], "relaxed_in": "r²SCAN", "starting_structure": "a guess, made by putting other elements into another crystal's structure, and relaxing or resizing it with learned potentials"}, "values": {"host_band_gap_eV": 4.17, "stable_charges": null, "transition_levels": [{"charges": "+1/0", "above_valence_band_eV": 2.59, "below_conduction_band_eV": 1.58}]}, "ground_state": {"method": "r²SCAN", "program": "our DFT code", "energy_above_hull_meV_per_atom": 5, "magnetic_order": "none"}, "notes_on_the_results": {"notes": ["Charges from +1 to −3 were calculated, in a supercell of 80 atoms whose images lie 9.8 Å apart. There, at one mean-value k-point, away from Γ, VASP relaxed 22 defect structures with PBEsol, and then, with r²SCAN, the best at each charge that the defect held. A relaxation stops, often at its first step in the second functional, once it is predicted to gain under 4 meV more in the first or 8 meV in the second, and that gain is counted. One that runs out of steps may have up to 50 meV left. The size correction (after Kumagai and Oba) uses a static permittivity of 11.2 to 11.6 by axis. Of two sites it is on the one that is lowest at a charge of +1, by 0.08 eV in PBEsol. Its other charges were started only there, and on another site its levels may differ.", "VASP then ran HSE06 on five of the defect's structures and on the perfect cell, with the atoms held. Those are the states that were stable in r²SCAN or might become so, and the hybrid hasn't tested any other charge. The valence-band top is the perfect cell's highest level, moved by r²SCAN's step from its k-point to the true top, and the gap of 4.2 eV is HSE06's by our DFT code.", "At a charge of −1 it was run only without spin, between two states that have spin. So a lower state there may have been missed, and the level that skips it isn't settled.", "As the Fermi level rises through the gap, the defect's charge seems to go from +1 to 0, then −2. (+1/0) lies 2.59 eV above the valence-band top and 1.58 eV below the conduction-band bottom. (0/−2) isn't settled, and came out 2.77 eV above the valence-band top and 1.40 eV below the conduction-band bottom. It takes more than one electron at once (negative U), and there the charge −1 lies 0.70 eV higher.", "Counting from the valence-band top, the study from r²SCAN's energies, in the same gap, has (+1/0) at 2.56 eV; (0/−1) at 3.04 eV; (−1/−2) at 3.15 eV. Not all of that study's levels are settled.", "At a charge of +1, it has 3 Co at 2.05 Å and 1 Y at 2.33 Å, where O had 3 Co at 1.91 Å and 1 Y at 2.27 Å. At a charge of 0, with one unpaired electron and 69% of the atoms' spin on one Co, it has 3 Co at 2.05 to 2.28 Å and 1 Y at 2.26 Å, where O had 3 Co at 1.91 Å and 1 Y at 2.27 Å, and lies 0.5 Å off the site. At a charge of −2, with one unpaired electron and 88% of the atoms' spin on three Co, it has 2 Y at 2.18 to 2.43 Å, 1 Co at 2.44 Å and 1 O at 2.47 Å, where O had 3 Co at 1.91 Å and 1 Y at 2.27 Å (of which 2 Co are now 2.92 Å away), and lies 1.3 Å off the site.", "At a charge of 0, HSE06 leaves a force of 1.3 eV/Å, net of any in the perfect cell, on an atom, so that state might gain up to some tenths of an eV by relaxing.", "In r²SCAN another spin lay about as low at a charge of −2. The hybrid wasn't run with that spin, so such a charge may be more stable than it seems here."], "on_the_method": {"known_error": "Twenty donors' levels were 0.13 eV from measured ones on average, but the eight deeper than 0.1 eV were 0.3 off and the worst 1.2."}}, "run_times": {"this_property": ["Our DFT code, r²SCAN single point (10 atoms, 100 k-points): 6 s on 4 vCPUs (Intel Xeon).", "Our DFT code, HSE06 single point with band energies (10 atoms, 100 k-points, bands at 9 k-points): 79 s on 16 vCPUs (Intel Xeon).", "Our DFT code, r²SCAN single point with band energies (10 atoms, 180 k-points, bands at 4 k-points): 9 s on 4 vCPUs (Intel Xeon).", "Our DFT code, r²SCAN DFPT Γ-point phonons, permittivity and Born charges with their ground state (10 atoms, 180 k-points, further k-points of its own for the field's response): 33 s on 16 vCPUs (Intel Xeon).", "pydefect, finite-size charge corrections, 28 runs: 1 to 3 s each on 4 vCPUs (AMD EPYC), summing to 63 s.", "Its runs, timed or not, include those on the perfect crystal, and the semilocal search for the defect's structures."]}}